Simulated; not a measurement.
{"formula": "SrCa2Zn", "space_group": "Cmcm", "property": "electric field gradients and quadrupole couplings", "method": {"name": "r²SCAN", "program": "dft", "known_error": "These runs use the DFT code's usual PAW data, as the ground state did."}, "notes": ["The gradients are for atoms at rest. Vzz is the tensor's principal value of largest size. A coupling is the size of eQVzz/h, for the isotope's tabulated quadrupole moment Q (Stone, IAEA, INDC(NDS)-0833, 2021).", "The gradients are those of the magnetic state, whose order, uneven filling of the orbitals or slight distortion can give a site a gradient or an asymmetry that the structure's symmetry forbids. Where it makes a site's atoms differ, the largest is given. An NQR line leaves out the hyperfine field of that order, which would split it.", "The remaining notes are on the crystal's structure and ground state.", "r²SCAN can give a metal moments that are too large, or that the real one lacks, and can choose the wrong order."], "caution": "Some of these results are doubtful; see the notes after them.", "structure": {"cell": {"a": 4.294, "b": 13.421, "c": 10.381}, "sites": [["Sr", "4c", 0, 0.0687, 0.25], ["Ca", "8f", 0, 0.3511, 0.064], ["Zn", "4c", 0, 0.7559, 0.25]], "relaxed_in": "r²SCAN", "starting_structure": "a calculated one from the Alexandria database"}, "values": {"sites": {"Sr": {"Vzz_1e21_V_per_m2": -2.6, "asymmetry": 0.68, "isotope": "87Sr", "quadrupole_coupling_size_MHz": 19.2, "highest_NQR_line_MHz": 3.08}, "Ca": {"Vzz_1e21_V_per_m2": -0.93, "asymmetry": 0.68, "isotope": "43Ca", "quadrupole_coupling_size_MHz": 0.918, "highest_NQR_line_MHz": 0.187}, "Zn": {"Vzz_1e21_V_per_m2": -3.33, "asymmetry": 0.47, "Vzz_axis": "along c", "isotope": "67Zn", "quadrupole_coupling_size_MHz": 9.82, "highest_NQR_line_MHz": 2.83}}}, "ground_state": {"method": "r²SCAN", "program": "dft", "energy_above_hull_meV_per_atom": null, "magnetic_order": "ferromagnetic"}, "notes_on_the_results": {"notes": ["At Sr and Ca, a coarser mesh of k-points may change the gradient by up to a quarter, or by 0.04 × 10²¹ V/m² where it is small.", "The remaining notes are on the crystal's structure and ground state.", "The crystal's relaxation moved far from the starting structure.", "We don't give the energy above the hull, which is in doubt."]}, "run_times": {"this_property": ["r²SCAN single point with electric field gradients (8 atoms, 1,280 k-points, spin-polarised): 6.5 min on 16 vCPUs (Intel Xeon).", "r²SCAN single point with electric field gradients on a coarser k-mesh as a check (8 atoms, 600 k-points, spin-polarised): 6.8 min on 4 vCPUs (Intel Xeon).", "Together these used 2.2 vCPU-hours."]}}